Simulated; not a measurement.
{"formula": "Ca2PdSi", "space_group": "Amm2", "property": "electric field gradients and quadrupole couplings", "method": {"name": "r²SCAN", "program": "our DFT code", "known_error": "In our tests on 74 crystals, 83 quadrupole couplings of various elements lay typically 10% from the measured ones, and within 25% four times in five, though small ones can be far off."}, "notes": ["The gradients are for atoms at rest. Vzz is the tensor's principal value of largest size. A coupling is the size of eQVzz/h, for the isotope's tabulated quadrupole moment Q (Stone, IAEA, INDC(NDS)-0833, 2021). A site's number counts its element's sites in the structure's order.", "The gradient at Pd is what is left of large parts that cancel. In our repeats of gradients over 0.3 × 10²¹ V/m² that passed our other checks, our DFT code's and VASP's sizes differed by over a quarter at 3 of 36 sites of Pd and 12 of 55 of Pt."], "caution": "Some of these results are doubtful; see the notes after them.", "structure": {"cell": {"a": 4.338, "b": 4.575, "c": 9.992}, "sites": [["Ca", "2a", 0, 0, 0], ["Ca", "2b", 0.5, 0, 0.2899], ["Pd", "2a", 0, 0, 0.696], ["Si", "2b", 0.5, 0, 0.5969]], "relaxed_in": "r²SCAN", "starting_structure": "a calculated one from the Alexandria database"}, "values": {"sites": {"Ca1": {"Vzz_1e21_V_per_m2": -1.01, "asymmetry": 0.65, "Vzz_axis": "along b", "isotope": "43Ca", "quadrupole_coupling_size_MHz": 0.993, "highest_NQR_line_MHz": 0.203}, "Ca2": {"Vzz_1e21_V_per_m2": 1.99, "asymmetry": 0.7, "Vzz_axis": "along a", "isotope": "43Ca", "quadrupole_coupling_size_MHz": 1.97, "highest_NQR_line_MHz": 0.399}, "Pd": {"Vzz_1e21_V_per_m2": -13.0, "asymmetry": 0.24, "isotope": "105Pd", "quadrupole_coupling_size_MHz": 207, "highest_NQR_line_MHz": 61.4}, "Si": {"Vzz_1e21_V_per_m2": 1.02, "asymmetry": 0.27}}}, "ground_state": {"method": "r²SCAN", "program": "our DFT code", "energy_above_hull_meV_per_atom": 67, "magnetic_order": "none"}, "notes_on_the_results": {"notes": ["At Pd and Si, a coarser mesh of k-points may change the gradient by up to a quarter, or by 0.04 × 10²¹ V/m² where it is small.", "The remaining notes are on the crystal's structure and ground state.", "Another structure of this formula, one from Alexandria in space group P2_1/m, lies 15 meV per atom below the crystal."]}, "run_times": {"this_property": ["Our DFT code, r²SCAN single point with electric field gradients, 2 runs (4 atoms): 9 s (4,032 k-points) and 23 s (10,192 k-points) on 16 vCPUs (AMD EPYC)."]}}